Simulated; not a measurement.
{"material": "Re(0001) on TiO₂(101) (anatase structure)", "family": "metal films on oxides and halides", "design": {"metal": "Re(0001)", "substrate": "anatase(101)"}, "interface": "Re(0001) on TiO₂(101) (anatase structure)", "metal_structure": "hcp", "model": "A clean film on a clean face, at 0 K. It is strained to a common cell with at least six of its atoms to a layer, and never to a smaller one or a multiple of that, even where the two lattices match, so it usually meets the face at many different sites. The work of adhesion is the work to part them, or twice the metal's surface energy if that is less. The contact angle follows from it by the Young–Dupré equation.", "method": "r²SCAN+rVV10 with PAW at 450 eV, in the DFT code. The learned potential PET-MAD searched for the face's reconstruction and the film's placing, and DFT relaxed the lowest that it found, with the ceramic's lower half held and the film's outer layers rigid. There is no dipole correction. Each material's crystal and surface energy, and an insulator's band edges, were calculated once beforehand, and aren't among this design's timed runs.", "check_against_measurements": {"summary": "The work of adhesion was compared with published wetting, mostly read at second hand (Harding 1970, Ogino 1973, Li 1992, Gladkikh 2015, and others). Nearly all is of liquid drops, whose works were divided by 0.78, the median ratio of the liquids' measured tensions to the calculated surface energies. On 46 pairs, changes were 0.73 J/m² off, against 0.84 for predicting none, but changes of substrate alone were no better than predicting none, and Fe, Co and Ni on silica came out about 1 J/m² too low. So the least change is supported only for a change of metal. A single contact angle, fitted to all pairs, does better, at 0.60. Pairs that reacted in the laboratory were left out, though some are allowed here, such as Ti on MgO. The angle was not scored, and the height and the barrier are unchecked. Three pairs that were found later, on Y₂O₃ and BaTiO₃, were missed by 0.4 to 0.6 J/m², and leave those figures nearly as they are. Only 16 of the listed crystals were compared, so the rest are unchecked, as are films of Sb, Bi and compounds.", "properties": {"work of adhesion": {"bar": "missed, with an error in a change of 0.73 J/m² where at most 0.45 was allowed, and 73% of signs right where 80% were needed", "least_change_taken_as_resolved": "0.8 J/m²"}}, "failed": {"a work of adhesion's change between two substrates": "an error in a change of 0.68 J/m², against a bar of 0.45 and 0.60 for predicting no change"}}, "warnings": ["A barrier below about 1 eV may be no barrier at all, since r²SCAN's Fermi level stops near its own conduction edge, which lies up to 0.8 eV below HSE06's.", "There is no Hubbard U, and no spin unless the metal is a magnet, so electrons that pass to the oxide's cations are poorly described."], "work_of_adhesion_J_per_m2": 1.24, "work_to_part_J_per_m2": 1.24, "work_to_part_before_sides_relax_J_per_m2": 2.13, "work_to_part_by_PET_MAD_J_per_m2": 1.08, "given_back_as_sides_relax_J_per_m2": {"film": 0.15, "ceramic": 0.74}, "contact_angle_degrees": 128, "metal_surface_energy_J_per_m2": 3.21, "ceramic_surface_energy_mean_of_both_faces_J_per_m2": 0.91, "first_layer_above_highest_ceramic_atom_angstrom": 1.86, "first_layer_to_nearest_ceramic_atom": {"Re–O": {"least_angstrom": 2.04, "mean_angstrom": 2.45, "film_atoms": 12, "film_atoms_near_the_least": 5, "near_means_within_angstrom": 0.35}, "Re–Ti": {"least_angstrom": 2.65, "mean_angstrom": 3.14, "film_atoms": 12, "film_atoms_near_the_least": 5, "near_means_within_angstrom": 0.35}}, "in_the_top_angstrom_of_a_cell_of_the_bare_face": "2 O and 1 Ti", "area_angstrom2": 77.4, "film_principal_strains": [-0.0001, -0.0169], "angle_as_laid_between_film_shortest_in_plane_bond_and_face_shortest_repeat_degrees": 9.1, "k_mesh": [5, 2, 1], "electron_barrier_with_HSE06_edges_eV": 0.23, "ceramic_HSE06_gap_on_its_mesh_eV": 3.67, "barrier_range_over_the_middle_atoms_eV": 0.37, "barrier_definition": "The bulk's HSE06 conduction edge, lined up on the electrostatic potential at the slab's middle atoms, less the slab's r²SCAN+rVV10 Fermi level. The range is the span of those atoms' line-ups. That span is between single sites of a thin, relaxed slab, and isn't the mean's error. In 173 test designs the innermost atoms alone moved the mean by at most about 0.25 eV.", "bulk_HSE06_and_r2SCAN_edges_seconds_on_16_CPUs": 140, "structure_relaxed_by_PET_MAD": {"cell_angstrom": [[-4.156, 3.543, 0.0], [-9.377, -10.629, 0.0], [0.0, 0.0, 28.944]], "elements": ["O", "O", "O", "O", "Ti", "Ti", "Ti", "Ti", "O", "O", "O", "O", "O", "O", "O", "O", "Ti", "Ti", "Ti", "Ti", "O", "O", "O", "O", "O", "O", "O", "O", "Ti", "Ti", "Ti", "Ti", "O", "O", "O", "O", "O", "O", "O", "O", "Ti", "Ti", "Ti", "Ti", "O", "O", "O", "O", "O", "O", "O", "O", "Ti", "Ti", "Ti", "Ti", "O", "O", "O", "O", "O", "O", "O", "O", "Ti", "Ti", "Ti", "Ti", "O", "O", "O", "O", "Re", "Re", "Re", "Re", "Re", "Re", "Re", "Re", "Re", "Re", "Re", "Re", "Re", "Re", "Re", "Re", "Re", "Re", "Re", "Re", "Re", "Re", "Re", "Re", "Re", "Re", "Re", "Re", "Re", "Re", "Re", "Re", "Re", "Re", "Re", "Re", "Re", "Re", "Re", "Re", "Re", "Re", "Re", "Re", "Re", "Re", "Re", "Re"], "positions_angstrom": [[-8.068, -5.076, 5.5], [-6.762, -1.533, 5.5], [-9.373, -8.618, 5.5], [-5.457, 2.01, 5.5], [-9.578, -4.518, 6.312], [-4.117, -4.518, 6.312], [-10.883, -8.061, 6.312], [-2.812, -0.976, 6.312], [-10.72, -6.11, 6.119], [-9.415, -2.567, 6.119], [-2.648, 0.976, 6.119], [-3.954, -2.567, 6.119], [-7.262, -7.383, 6.902], [-5.957, -3.84, 6.902], [-12.723, -7.383, 6.902], [-4.652, -0.298, 6.902], [-8.262, -9.027, 6.95], [-6.956, -5.484, 6.95], [-4.346, 1.602, 6.95], [-5.651, -1.941, 6.95], [-8.734, -4.829, 7.853], [-7.429, -1.286, 7.853], [-10.04, -8.372, 7.853], [-1.968, -1.286, 7.853], [-12.087, -5.606, 8.957], [-6.627, -5.606, 8.957], [-4.016, 1.48, 8.957], [-5.321, -2.063, 8.957], [-8.311, -4.986, 9.723], [-7.006, -1.443, 9.723], [-9.616, -8.528, 9.723], [-1.545, -1.443, 9.723], [-9.312, -6.629, 9.87], [-8.007, -3.086, 9.87], [-1.241, 0.457, 9.87], [-6.702, 0.457, 9.87], [-10.057, -4.336, 10.492], [-4.594, -4.339, 10.432], [-11.382, -7.876, 10.414], [-3.288, -0.806, 10.447], [-11.074, -5.986, 10.575], [-5.617, -5.975, 10.529], [-2.985, 1.112, 10.523], [-4.314, -2.433, 10.504], [-8.636, -8.855, 11.322], [-7.321, -5.296, 11.297], [-4.699, 1.652, 11.341], [-5.987, -1.845, 11.315], [-10.826, -6.168, 12.555], [-9.504, -2.451, 12.527], [-2.536, 0.989, 12.49], [-3.92, -2.578, 12.549], [-8.317, -8.996, 13.193], [-7.134, -5.385, 13.194], [-4.245, 1.504, 13.187], [-5.56, -1.992, 13.207], [-8.254, -6.958, 13.278], [-6.844, -3.399, 13.402], [-13.391, -7.189, 13.31], [-5.536, -0.09, 13.304], [-8.748, -4.694, 14.405], [-7.652, -1.185, 14.582], [-9.94, -8.554, 14.485], [-1.584, -1.452, 14.477], [-9.775, -6.338, 14.346], [-8.612, -2.768, 14.175], [-1.584, 0.482, 14.188], [-2.929, -2.91, 14.242], [-11.423, -5.472, 14.793], [-6.262, -5.823, 14.768], [-3.378, 0.735, 14.743], [-4.626, -2.142, 14.896], [-1.135, -1.368, 16.678], [-3.191, 0.454, 16.759], [-3.74, -2.252, 16.778], [-4.029, -4.976, 16.729], [-5.721, -0.51, 16.891], [-6.18, -3.223, 16.865], [-6.657, -5.922, 16.742], [-7.232, -8.537, 16.764], [-8.706, -4.222, 16.665], [-9.287, -6.823, 16.919], [-9.907, -9.327, 16.677], [-12.0, -7.567, 16.864], [-1.558, 0.08, 18.857], [-3.661, 1.844, 18.915], [-4.135, -0.81, 18.978], [-4.637, -3.504, 18.946], [-2.072, -2.558, 18.96], [-6.749, -1.728, 18.97], [-7.258, -4.409, 18.911], [-7.748, -7.029, 19.031], [-5.152, -6.169, 18.849], [-9.853, -5.253, 18.932], [-10.43, -7.929, 18.997], [-8.334, -9.653, 18.923], [-1.015, -1.423, 21.218], [-3.093, 0.348, 21.218], [-3.616, -2.309, 21.218], [-4.14, -4.966, 21.218], [-5.694, -0.538, 21.218], [-6.218, -3.195, 21.218], [-6.742, -5.852, 21.218], [-7.266, -8.509, 21.218], [-8.82, -4.08, 21.218], [-9.344, -6.738, 21.218], [-9.868, -9.395, 21.218], [-11.945, -7.623, 21.218], [-1.533, 0.053, 23.444], [-3.611, 1.824, 23.444], [-4.134, -0.833, 23.444], [-4.658, -3.49, 23.444], [-2.057, -2.604, 23.444], [-6.736, -1.719, 23.444], [-7.26, -4.376, 23.444], [-7.784, -7.033, 23.444], [-5.182, -6.147, 23.444], [-9.862, -5.262, 23.444], [-10.386, -7.919, 23.444], [-8.308, -9.69, 23.444]]}, "structure_relaxed_by_DFT": {"cell_angstrom": [[-4.156, 3.543, 0.0], [-9.377, -10.629, 0.0], [0.0, 0.0, 28.944]], "elements": ["O", "O", "O", "O", "Ti", "Ti", "Ti", "Ti", "O", "O", "O", "O", "O", "O", "O", "O", "Ti", "Ti", "Ti", "Ti", "O", "O", "O", "O", "O", "O", "O", "O", "Ti", "Ti", "Ti", "Ti", "O", "O", "O", "O", "O", "O", "O", "O", "Ti", "Ti", "Ti", "Ti", "O", "O", "O", "O", "O", "O", "O", "O", "Ti", "Ti", "Ti", "Ti", "O", "O", "O", "O", "O", "O", "O", "O", "Ti", "Ti", "Ti", "Ti", "O", "O", "O", "O", "Re", "Re", "Re", "Re", "Re", "Re", "Re", "Re", "Re", "Re", "Re", "Re", "Re", "Re", "Re", "Re", "Re", "Re", "Re", "Re", "Re", "Re", "Re", "Re", "Re", "Re", "Re", "Re", "Re", "Re", "Re", "Re", "Re", "Re", "Re", "Re", "Re", "Re", "Re", "Re", "Re", "Re", "Re", "Re", "Re", "Re", "Re", "Re"], "positions_angstrom": [[-8.068, -5.076, 5.5], [-6.762, -1.533, 5.5], [-9.373, -8.618, 5.5], [-5.457, 2.01, 5.5], [-9.578, -4.518, 6.312], [-4.117, -4.518, 6.312], [-10.883, -8.061, 6.312], [-2.812, -0.976, 6.312], [-10.72, -6.11, 6.119], [-9.415, -2.567, 6.119], [-2.648, 0.976, 6.119], [-3.954, -2.567, 6.119], [-7.262, -7.383, 6.902], [-5.957, -3.84, 6.902], [-12.723, -7.383, 6.902], [-4.652, -0.298, 6.902], [-8.262, -9.027, 6.95], [-6.956, -5.484, 6.95], [-4.346, 1.602, 6.95], [-5.651, -1.941, 6.95], [-8.734, -4.829, 7.853], [-7.429, -1.286, 7.853], [-10.04, -8.372, 7.853], [-1.968, -1.286, 7.853], [-12.087, -5.606, 8.957], [-6.627, -5.606, 8.957], [-4.016, 1.48, 8.957], [-5.321, -2.063, 8.957], [-8.311, -4.986, 9.723], [-7.006, -1.443, 9.723], [-9.616, -8.528, 9.723], [-1.545, -1.443, 9.723], [-9.312, -6.629, 9.87], [-8.007, -3.086, 9.87], [-1.241, 0.457, 9.87], [-6.702, 0.457, 9.87], [-10.063, -4.335, 10.468], [-4.593, -4.337, 10.443], [-11.385, -7.882, 10.412], [-3.294, -0.807, 10.44], [-11.061, -5.992, 10.582], [-5.613, -5.981, 10.545], [-2.985, 1.107, 10.527], [-4.318, -2.434, 10.522], [-8.657, -8.876, 11.314], [-7.334, -5.304, 11.297], [-4.709, 1.664, 11.337], [-6.003, -1.837, 11.316], [-10.805, -6.155, 12.504], [-9.505, -2.486, 12.494], [-2.556, 0.959, 12.46], [-3.95, -2.557, 12.543], [-8.307, -8.998, 13.179], [-7.148, -5.412, 13.202], [-4.284, 1.515, 13.202], [-5.59, -1.992, 13.228], [-8.218, -7.015, 13.275], [-6.834, -3.446, 13.389], [-13.37, -7.209, 13.335], [-5.546, -0.092, 13.323], [-8.764, -4.744, 14.332], [-7.672, -1.212, 14.486], [-9.986, -8.533, 14.34], [-1.666, -1.426, 14.378], [-9.785, -6.431, 14.316], [-8.598, -2.826, 14.115], [-1.607, 0.5, 14.089], [-2.973, -2.933, 14.202], [-11.431, -5.565, 14.778], [-6.231, -5.873, 14.737], [-3.388, 0.748, 14.713], [-4.689, -2.184, 14.909], [-1.095, -1.35, 16.721], [-3.158, 0.466, 16.721], [-3.699, -2.246, 16.758], [-4.007, -4.976, 16.698], [-5.683, -0.49, 16.878], [-6.152, -3.222, 16.851], [-6.643, -5.907, 16.734], [-7.219, -8.526, 16.729], [-8.699, -4.182, 16.712], [-9.272, -6.771, 16.892], [-9.881, -9.284, 16.713], [-11.981, -7.547, 16.856], [-1.532, 0.096, 18.834], [-3.623, 1.861, 18.882], [-4.107, -0.794, 18.915], [-4.619, -3.484, 18.891], [-2.05, -2.561, 18.896], [-6.719, -1.707, 18.905], [-7.225, -4.375, 18.89], [-7.741, -7.005, 18.959], [-5.136, -6.138, 18.834], [-9.838, -5.222, 18.895], [-10.391, -7.895, 18.932], [-8.307, -9.637, 18.876], [-0.99, -1.406, 21.198], [-3.068, 0.366, 21.198], [-3.592, -2.291, 21.198], [-4.116, -4.948, 21.198], [-5.67, -0.52, 21.198], [-6.194, -3.177, 21.198], [-6.717, -5.834, 21.198], [-7.241, -8.491, 21.198], [-8.795, -4.063, 21.198], [-9.319, -6.72, 21.198], [-9.843, -9.377, 21.198], [-11.921, -7.606, 21.198], [-1.508, 0.071, 23.423], [-3.586, 1.842, 23.423], [-4.11, -0.815, 23.423], [-4.634, -3.472, 23.423], [-2.032, -2.587, 23.423], [-6.712, -1.701, 23.423], [-7.235, -4.358, 23.423], [-7.759, -7.015, 23.423], [-5.158, -6.129, 23.423], [-9.837, -5.244, 23.423], [-10.361, -7.901, 23.423], [-8.283, -9.672, 23.423]]}, "run_times": ["search of a film's placings with PET-MAD (120 atoms): 94 s on 16 vCPUs (AMD EPYC).", "r²SCAN+rVV10 relaxation of a slab, 5 runs (48 to 120 atoms): 120 to 1,293 s each on 16 vCPUs (AMD EPYC, Intel Xeon).", "r²SCAN+rVV10 levels of a slab (120 atoms): 82 s on 16 vCPUs (AMD EPYC)."]}